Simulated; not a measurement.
{"formula": "Ru2RhPt", "space_group": "Pmma", "property": "relaxed structure and formation energy", "method": {"name": "r²SCAN", "program": "dft", "known_error": "On alloys and other crystals with few anions or none in our tests, it missed measured formation enthalpies by 0.05 eV per atom and volumes by 1.5% on average. Its competing phases and elements may have used any of our builds. Put on one zero, their energies agreed within 0.13 meV per atom in nine of ten, but about one magnetic run in fifty ended in another state."}, "notes": ["A learned potential took the relaxation's first steps, and DFT finished it. No distortion of lower symmetry was looked for, except any that an order of spins or orbitals brings, so the crystal may be unstable against one.", "The values with spin–orbit coupling rest on a further run, with no atom moved. All the others leave it out.", "The hull is built from a list of measured and predicted phases of these elements, in the same method. Most of those were relaxed by a learned potential and then loosely by DFT, which in a few left the potential's cell as it was.", "In our tests the cohesive energies of 22 transition metals missed by 0.4 eV per atom on average, and a compound carries its elements' errors in proportion.", "The states at the Fermi level are averaged over about 0.1 eV.", "A label such as Ru1 counts that element's sites, in the structure's order.", "The formation energy is relative to hcp Ru, fcc Rh and fcc Pt.", "Our list of phases has no other structure of this formula, so none was compared."], "values": {"formation_energy_eV_per_atom": -0.013, "energy_above_hull_meV_per_atom": 16, "cohesive_energy_eV_per_atom": 5.94, "band_gap_eV": 0.0, "states_at_fermi_level_per_eV_per_atom": 1.06, "unenhanced_sommerfeld_coefficient_mJ_per_K2_per_mol_of_atoms": 2.5, "density_g_per_cm3": 14.85, "volume_Å3_per_atom": 13.99, "magnetic_order": "none", "formation_energy_with_spin_orbit_eV_per_atom": -0.015, "band_gap_with_spin_orbit_eV": 0.0, "states_at_fermi_level_with_spin_orbit_per_eV_per_atom": 1.05, "dimensions_of_bonding": 3, "is_polar": false, "nearest_neighbours_Å": {"Ru–Ru": 2.63, "Rh–Pt": 2.7}, "neighbours": {"Ru1": "8 Ru (4 at 2.63 and 4 at 2.70 Å), 2 Rh at 2.71 Å and 2 Pt at 2.72 Å [cuboctahedron]", "Ru2": "8 Ru (4 at 2.63 and 4 at 2.70 Å), 2 Rh at 2.71 Å and 2 Pt at 2.72 Å [cuboctahedron]", "Rh": "6 Pt (4 at 2.70 and 2 at 2.78 Å), 4 Ru at 2.71 Å and 2 Rh at 2.78 Å [cuboctahedron]", "Pt": "6 Rh (4 at 2.70 and 2 at 2.78 Å), 4 Ru at 2.72 Å and 2 Pt at 2.78 Å [cuboctahedron]"}, "lowest_mixture_of_other_formulas": [{"formula": "Ru3Rh5Pt4", "space_group": "Pmm2", "share_of_atoms": 0.6, "formation_energy_eV_per_atom": -0.043, "structure_is_from": "our own calculations"}, {"formula": "Ru", "share_of_atoms": 0.3}, {"formula": "RuPt", "space_group": "P4/nmm", "share_of_atoms": 0.1, "formation_energy_eV_per_atom": -0.037, "structure_is_from": "Alexandria"}], "energy_above_that_mixture_meV_per_atom": 16}, "structure": {"cell": {"a": 3.811, "b": 3.815, "c": 7.696}, "sites": [["Ru", "2e", 0.25, 0, 0.1177], ["Ru", "2f", 0.25, 0.5, 0.8826], ["Rh", "2e", 0.25, 0, 0.6318], ["Pt", "2f", 0.25, 0.5, 0.3688]], "relaxed_in": "r²SCAN", "before_relaxation": {"source": "a calculated one from the Alexandria database", "space_group": "Pmma", "cell": {"a": 3.851, "b": 3.85, "c": 7.765}, "sites": [["Ru", "2e", 0.25, 0, 0.1182], ["Ru", "2f", 0.25, 0.5, 0.8824], ["Rh", "2e", 0.25, 0, 0.6317], ["Pt", "2f", 0.25, 0.5, 0.3688]]}}, "notes_on_the_results": {"notes": ["No lower state came from starting with parallel or opposed spins."]}, "run_times": {"relaxation_and_ground_state": ["The learned potential PET-MAD, first guess at the structure, which DFT may not use (8 atoms): 11 s on 4 vCPUs (Intel Xeon).", "r²SCAN single point, 18 runs (8 atoms): from 7 s (72 k-points, spin-polarised) to 31 s (294 k-points, spin-polarised, light settings) on 4 vCPUs (AMD EPYC), summing to 5.2 min.", "r²SCAN single point, 2 runs (16 atoms, 160 k-points, spin-polarised, light settings): 12 to 22 s each on 16 vCPUs (AMD EPYC).", "r²SCAN relaxation, 2 runs (8 atoms): 12 s (800 k-points, 4 steps) and 13 s (360 k-points, 6 steps) on 16 vCPUs.", "r²SCAN single point with band energies (8 atoms, 384 k-points, bands at 304 k-points): 12 s on 16 vCPUs (AMD EPYC).", "r²SCAN single point with density of states (8 atoms, 160 k-points, 1,280-point k-mesh for the density of states): 15 s on 4 vCPUs (AMD EPYC).", "r²SCAN+SOC single point with density of states (8 atoms, 160 k-points, 1,280-point k-mesh for the density of states): 46 s on 16 vCPUs (AMD EPYC).", "Together these used 54 vCPU-minutes."]}}